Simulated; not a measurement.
{"formula": "AgC4PN4F2", "space_group": "Pbcm", "property": "refractive index and optical absorption", "method": {"name": "r²SCAN by independent particles, moved to HSE06's gap, without excitons, local fields, phonons or spin–orbit coupling", "program": "dft", "known_error": "In our tests on 54 crystals with direct gaps over 1.2 eV, it missed the refractive index measured below the gap by 3% on average, while Abbe numbers were about a quarter too high, and absorption near the edge was often only half the measured."}, "notes": ["The onsets rest on HSE06's gap, which is too narrow in such halides, and leave out excitons, which lower a real edge and so take back part of that error. In our tests on five, that gap lay from 1.5 eV under the measured edge of absorption to 0.3 above it.", "Coordinates of k are in the reciprocal axes of the conventional cell.", "The remaining notes are on the crystal's structure and ground state.", "r²SCAN puts Cu's and Ag's filled d levels too high, so such a compound's gap is typically 0.6 to 1.1 eV too narrow, and can close."], "caution": "Some of these results are doubtful; see the notes after them.", "values": {"refractive_index_at_long_wavelengths": 1.6, "electronic_permittivity": 2.55, "refractive_index_at_589_nm": 1.62, "refractive_index_at_589_nm_by_polarisation": {"along a": 1.59, "along b": 1.67, "along c": 1.6}, "birefringence_at_long_wavelengths": 0.072, "birefringence_at_589_nm": 0.077, "abbe_number": 35, "onset_of_direct_absorption_at_1_per_μm_eV": 5.4, "onset_above_band_gap_eV": 0.01, "onset_of_direct_absorption_at_10_per_μm_eV": 5.48, "direct_absorption_at_589_nm_per_μm": 0, "efficiency_of_an_ideal_solar_cell_0.5_μm_thick_by_direct_absorption_percent": 0.0}, "structure": {"cell": {"a": 5.868, "b": 18.685, "c": 7.889}, "sites": [["Ag", "4d", 0.1156, 0.1462, 0.25], ["C", "4d", 0.3267, 0.9782, 0.25], ["C", "4d", 0.4271, 0.2962, 0.25], ["C", "8e", 0.2452, 0.6396, 0.5862], ["P", "4d", 0.4532, 0.8876, 0.25], ["N", "4d", 0.2466, 0.0344, 0.25], ["N", "4d", 0.351, 0.2393, 0.25], ["N", "8e", 0.1197, 0.6546, 0.0205], ["F", "8e", 0.3717, 0.0891, 0.6042]], "relaxed_in": "r²SCAN", "starting_structure": "a calculated one from the Materials Cloud three-dimensional crystals database, as copied in the data set Massive Atomic Diversity"}, "ground_state": {"method": "r²SCAN", "program": "dft", "energy_above_hull_meV_per_atom": 572, "magnetic_order": "none"}, "notes_on_the_results": {"notes": ["Every transition is moved up by 1.33 eV, which makes the least direct gap 5.40 eV, as in HSE06. That is also its band gap, to within 0.02 eV.", "The transition across r²SCAN's least direct gap, at the zone-boundary point k = (0.5, 0, 0), is forbidden or nearly so: its Kane energy 2|p|²/m is under 0.01 eV. The first transition at that point whose mean Kane energy is 1 eV or more lies 1.23 eV higher. But absorption is strong just above that gap, so the transition across the least direct gap doesn't describe the edge.", "The polarisations' onsets lie close together: their spread, from where one reaches 1 per μm to where all do, is 0.02 eV.", "Up to 12 eV, the mean ε₂, smoothed by 0.1 eV, has 5 peaks, of which the lowest in energy and the most prominent are 1.9 at 5.7 eV, 1.8 at 6.5 eV, 5.9 at 8.5 eV and 2.5 at 9.8 eV.", "Spin–orbit coupling, which is left out, narrows the band gap by 0.08 eV, and may move the onsets by as much."]}, "run_times": {"this_property": ["HSE06 single point with band energies (48 atoms, 8 k-points, bands at 5 k-points): 40 s on 32 vCPUs (Intel Xeon).", "r²SCAN single point with independent-particle optics (48 atoms, 24 k-points, 12-point k-mesh for the optics, 318 bands, k·p interpolation between the k-points): 1.8 min on 16 vCPUs (Intel Xeon).", "r²SCAN single point with independent-particle optics (48 atoms, 24 k-points, 1 k-point for the optics, 92 empty bands): 45 s on 16 vCPUs (Intel Xeon).", "Together these used 62 vCPU-minutes."]}}